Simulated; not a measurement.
{"formula": "Ni2Cu3In", "space_group": "P6/mmm", "property": "plasma frequency and Fermi velocity", "method": {"name": "r²SCAN", "program": "The DFT code and BoltzTraP2 26.3.1", "known_error": "In our tests on 28 metals, its plasma frequencies missed the measured ones by 13% in the median and were mostly too high, most of all in the magnets Fe and FeSn, at 1.7 and 2.6 times the measured."}, "notes": ["BoltzTraP2 interpolated the bands from 216 irreducible k-points. The sums over the Fermi surface are at 300 K, without spin–orbit coupling. The plasma frequency is Drude's, unscreened. All electrons are taken to have one mean free path λ, which isn't calculated. Correlations that make electrons heavier are left out."], "structure": {"cell": {"a": 4.722, "c": 4.1}, "sites": [["Ni", "2c", "1/3", "2/3", 0], ["Cu", "3g", 0.5, 0, 0.5], ["In", "1a", 0, 0, 0]], "relaxed_in": "r²SCAN", "starting_structure": "a calculated one from the Alexandria database"}, "values": {"plasma_frequency_eV": 5.14, "rms_fermi_velocity_1e5_m_per_s": 5.32, "resistivity_times_mean_free_path_1e-16_ohm_m2": 10.4, "lowest_plasma_frequency_eV": 5.11, "highest_plasma_frequency_eV": 5.15, "resistivity_times_mean_free_path_along_best_axis_1e-16_ohm_m2": 10.1, "resistivity_times_mean_free_path_along_worst_axis_1e-16_ohm_m2": 10.9}, "ground_state": {"method": "r²SCAN", "program": "dft", "energy_above_hull_meV_per_atom": 93, "magnetic_order": "none"}, "notes_on_the_results": {"notes": ["The plasma frequency is 5.15 eV in the ab plane and 5.11 along c, with a root mean square of 5.14. On their own k-mesh, these sums have 0.47 states per eV and atom at the Fermi level.", "The resistivity times λ is 10.1 × 10⁻¹⁶ Ω m² in the ab plane and 10.9 along c, with a harmonic mean of 10.4."]}, "run_times": {"this_property": ["r²SCAN single point with band energies, 3 runs (6 atoms, 810 k-points): from 12 s (bands at 84 k-points) to 14 s (bands at 320 k-points) on 4 vCPUs (AMD EPYC), summing to 39 s.", "BoltzTraP2, band interpolation and Boltzmann transport, 2 runs (6 atoms, 5 bands): 10 s (84 irreducible k-points) and 11 s (216 irreducible k-points) on 4 vCPUs (Intel Xeon).", "Together these used 4.0 vCPU-minutes."]}}